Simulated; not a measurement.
{"formula": "Ca2Ni4GeSi3", "space_group": "P-4m2", "property": "optical response and colour of a metal", "method": {"name": "r²SCAN", "program": "dft", "known_error": "In our tests on 21 metals, its reflectance near 633 nm missed the measured one by 4 percentage points in the median, but by 19 to 28 in copper, TiN and AuAl₂, and in an earlier test by 38 in VN."}, "notes": ["The spectrum is that of independent particles, without local fields or spin–orbit coupling. The free electrons' damping isn't calculated, but taken as 0.1 eV. The transitions between bands are smeared by 0.1 eV, and their lifetimes, which would smooth peaks and dips, are left out.", "A reflectance is a flat surface's at normal incidence, and the colour is that of its mirror reflection in daylight. They and ε are means over polarisations. The film is free-standing and has that mean ε, and the sunlight is AM1.5G. The sphere is far smaller than the wavelength, and a value for a range is a mean over photon energy.", "The lowest plasmon is taken as the first energy at which ε₁ rises through zero with an ε₂ under 2, or under 5 if that zero is sharp. The strongest peak of energy loss can lie far higher. Over 8 eV ε₁ often grazes zero, so the plasmon can be many eV wide, and another zero could have counted. Its energy hasn't been tested against measurement."], "structure": {"cell": {"a": 3.989, "c": 9.566}, "sites": [["Ca", "2g", 0, 0.5, 0.2485], ["Ni", "1a", 0, 0, 0], ["Ni", "1b", 0.5, 0.5, 0], ["Ni", "2g", 0, 0.5, 0.6322], ["Ge", "1c", 0.5, 0.5, 0.5], ["Si", "1d", 0, 0, 0.5], ["Si", "2g", 0, 0.5, 0.8778]], "relaxed_in": "r²SCAN", "starting_structure": "a calculated one from the Alexandria database"}, "values": {"unscreened_plasma_energy_of_free_electrons_eV": 5.05, "least_unscreened_plasma_energy_over_polarisations_eV": 3.69, "polarisation_of_plasmon_and_onset": "across c", "lowest_plasmon_eV": 16.48, "interband_onset_eV": null, "reflectance_percent": {"450 nm": 44, "550 nm": 56, "633 nm": 64, "650 nm": 66}, "permittivity_at_633_nm": {"ε1": -8.0, "ε2": 10}, "interband_ε2": {"0.5 eV": 79, "0.75 eV": 54, "1 eV": 38, "1.25 eV": 21, "1.5 eV": 16, "2 eV": 9.6, "3 eV": 7.0, "5 eV": 8.8}, "plasmonic_quality_−ε1/ε2_at_633_nm": 0.8, "colour_CIELAB": {"L*": 79, "a*": 2, "b*": 12, "C*": 12}, "sunlight_absorbed_by_an_opaque_piece_percent": 35, "daylight_through_a_10_nm_film_percent": 41, "width_of_hyperbolic_range_eV": 0.0, "absorption_of_a_small_sphere_in_water_um2_per_um3": {"400 to 700 nm": 29, "700 to 1350 nm": 4.9}, "mean_interband_ε2_from_800_to_2500_nm": 40}, "ground_state": {"method": "r²SCAN", "program": "dft", "energy_above_hull_meV_per_atom": 39, "magnetic_order": "none"}, "notes_on_the_results": {"notes": ["The free electrons' plasma energy is 5.05 eV (5.6 across c and 3.7 along c). The plasmon is given for light polarised across c, where the crystal conducts best. That polarisation's ε₁ first rises through zero at 2.93 eV, but with an ε₂ of 7.3 that is too damped to count as a plasmon. The lowest zero that is sharp, or has little loss, is the plasmon at 16.48 eV.", "Up to 8 eV, the mean ε₂ of the transitions between bands has a local peak of 9.0 at 4.9 eV. For light polarised across c, the ε₂ of the transitions between bands is already over 1 at 0.3 eV, the lowest energy that is looked at, so no onset is given. A clear window, in which it stays under 1 just above the plasmon, is looked for only where the plasmon lies under 5 eV.", "At 633 nm, depending on the polarisation, it reflects 60% across c and 70% along c, a contrast of 10 points.", "Between 0.5 and 5 eV, a small sphere of it in water absorbs with its most prominent peak at 2.80 eV, where its cross-section for each volume is 42 μm² per μm³ and ε is −1.7 + 5.7i. By 5 eV that cross-section has risen further, to 51. The sphere's plasmon needs ε₁ near −3.5 and a small ε₂.", "From 6.16 eV to 7.09 eV, ε₁ is negative for one polarisation and positive for another, and that is the widest of several such stretches. But to count as hyperbolic it has to be larger in size than ε₂ in both, and no such range is 0.05 eV wide. Within that stretch it comes nearest at 6.48 eV, where ε is −0.59 + 5.9i across c and 0.73 + 5.1i along c."]}, "run_times": {"this_property": ["r²SCAN single point with independent-particle optics (10 atoms, 384 k-points, 192-point k-mesh for the optics, 140 bands, k·p interpolation between the k-points): 90 s on 4 vCPUs (AMD EPYC)."]}}